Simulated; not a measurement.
{"material": "amorphous SiO₂/largely crystalline HfO₂ with an oxide layer of 75% Na and 25% Ti", "family": "dipole layers between amorphous silica and largely crystalline hafnia", "design": {"dopant": "Ti", "codopant": "Na", "share": 75}, "added_cations_1e14_per_cm2": {"Na": 5.44, "Ti": 1.81}, "method": "Learned potentials made this structure. NEP89 quenched the two films, and PET-MAD relaxed them, and then, with every mass set to 25 u, melted the middle of the stack at 5000 K, held it at 3200 K for 4.5 ps, cooled it to 1400 K in 9 ps and then to 100 K, and relaxed it. r²SCAN at 500 eV (PAW, Γ point, dipole correction) then relaxed it for up to 12 steps, towards 0.12 eV/Å. Atoms tagged 0 stayed where the potentials put them, and those tagged 2 moved as one body. The undoped stacks' and crystalline oxides' values were calculated beforehand in the DFT code, with the same PAW files. A threshold shift is the vacuum step of a blank, which is the same stack with a layer of HfO₂, less this stack's.", "check_against_measurements": "This method missed its check: for six elements, differences between mean shifts were 0.32 V off, where 0.25 was allowed and predicting no change gives 0.44. That supports a large change's direction, and not its size. The other quantities are unchecked. No measured shift was compared for Na. Measured with Ti alone, in other stacks: about +0.25 V for 1 nm of its oxide (Maeng et al., Applied Physics Letters 96, 082905, 2010).", "limits": "There is no silicon channel, gate metal or fixed charge, and the layer was put at the interface by hand. The potentials have no explicit long-range electrostatics. PET-MAD's energies favour large dipoles more than r²SCAN's do, so it probably exaggerates differences between layers. The slab's free faces can set its gap. The melt's height is fixed by an assumed volume for each oxide, which the added thickness mostly repeats.", "note": "This is one small glass. Its step scatters from glass to glass by 0.6 to 1.2 V, depending on the layer, so only the mean of many is a prediction. A state's shares are as the DFT code divides it among the atoms, and another division would give other shares.", "zero_of_the_shifts": "The blank only adds HfO₂ to HfO₂, which should shift nothing, yet its vacuum step lies 0.26 ± 0.05 V from that of the stack with no layer, for an unknown cause. So the zero of these shifts is unsure by about that much, and those from the blank were mostly more negative than the measured ones.", "threshold_shift_of_all_cells_V": {"mean": -1.309, "standard_error": 0.075, "cells": 128, "mean_from_the_stack_with_no_layer": -1.045}, "r2SCAN": {"vacuum_step_hafnia_less_silica_eV": -0.666, "slab_gap_eV": 3.468, "highest_filled_state_shares": {"Si": 0.05, "O": 0.93, "Hf": 0.0, "Na": 0.02, "Ti": 0.0}, "lowest_empty_state_shares": {"Si": 0.01, "O": 0.24, "Hf": 0.04, "Na": 0.0, "Ti": 0.71}, "threshold_shift_V": -1.186, "largest_force_left_eV_per_angstrom": 0.085, "dopants": {"Na": {"effective_coordination_number": 3.82, "oxygen_bond_angstrom": 2.361, "share_of_its_oxygens_on_Si": 0.71, "share_of_its_oxygens_on_Hf": 0.52}, "Ti": {"effective_coordination_number": 4.26, "oxygen_bond_angstrom": 1.864, "share_of_its_oxygens_on_Si": 0.25, "share_of_its_oxygens_on_Hf": 0.75}}, "Si_O_Si_bridges": 42, "oxygens_on_one_Si": 13, "O_O_bonds": 0}, "structure_from_the_learned_potentials": {"cell_angstrom": [10.5, 10.5, 28.0], "elements": "Si Si Si O O O O O Si O O O O O O O O O Si O Si O O O Si O O O O O Si O Si O O Si Si O Si Si Si O O O Si O O O Si O O Si O Si Si O O O O O O O O Si O O O Si Si O Si Si Hf O O Hf Hf O Hf O O O O O O Hf O Hf O Hf Hf O O Hf Hf O O O O Hf O O Hf O O O O Hf Hf Hf O Hf O O O O O Hf O O O O O Hf O Hf Hf O Hf O O O Hf O Hf O O O O O Hf O O O Na O Na O O Na Ti Na Ti O O O Na Na O", "tags": "101000110010010110110100101010110101100011110110011011010001100101011000122122212221121222221212122211121121112211112121112121221111222221211121111111111111111", "positions_angstrom": [[5.712, 7.88, 11.548], [5.356, 6.507, 5.853], [5.357, 1.932, 9.189], [4.18, 5.397, 5.692], [1.628, 4.806, 5.621], [1.114, 8.47, 7.787], [4.667, 3.022, 10.096], [7.1, 7.344, 12.211], [8.049, 5.33, 6.065], [6.78, 2.412, 8.518], [10.162, 9.171, 17.719], [6.089, 2.103, 6.001], [2.906, 4.525, 7.916], [4.304, 1.205, 12.445], [0.042, 10.028, 5.989], [0.182, 4.682, 11.967], [3.92, 5.36, 10.322], [6.75, 5.894, 5.26], [2.866, 5.613, 9.149], [1.161, 0.965, 17.139], [1.043, 8.726, 6.195], [5.488, 7.829, 9.884], [2.514, 9.02, 5.636], [9.442, 9.755, 8.321], [0.417, 1.748, 9.523], [4.476, 9.098, 7.539], [4.456, 7.306, 12.486], [7.927, 3.803, 6.574], [2.735, 0.333, 14.66], [8.487, 1.21, 6.77], [0.316, 4.656, 10.366], [1.839, 1.055, 9.957], [0.017, 8.71, 8.945], [0.794, 3.31, 9.679], [3.513, 2.834, 5.98], [3.766, 9.747, 15.779], [10.25, 3.845, 13.382], [0.571, 7.324, 5.535], [4.574, 1.642, 6.353], [4.758, 7.742, 8.373], [1.904, 10.239, 10.852], [3.451, 9.764, 10.842], [5.678, 0.679, 10.162], [8.852, 3.171, 13.212], [0.358, 5.767, 5.974], [9.68, 1.29, 10.392], [0.817, 9.152, 10.29], [5.62, 6.753, 7.436], [9.351, 6.058, 8.5], [6.564, 7.196, 15.145], [9.303, 4.992, 9.73], [4.083, 9.208, 5.959], [1.42, 5.762, 9.913], [3.711, 7.866, 13.84], [9.804, 0.37, 7.193], [9.586, 7.452, 9.281], [4.896, 7.964, 5.234], [0.142, 5.61, 7.594], [4.504, 1.344, 7.957], [0.962, 2.785, 13.657], [3.422, 6.698, 14.914], [0.369, 1.413, 7.897], [4.37, 0.25, 5.535], [4.482, 4.162, 11.281], [9.456, 5.36, 5.238], [1.523, 0.212, 12.386], [3.315, 7.041, 8.54], [1.637, 9.909, 13.842], [4.76, 0.099, 11.408], [8.207, 6.273, 7.386], [3.06, 4.377, 6.293], [7.349, 2.369, 6.982], [6.514, 7.473, 17.302], [9.962, 5.063, 22.71], [6.465, 7.87, 22.765], [8.03, 10.241, 18.588], [1.215, 9.021, 22.334], [9.964, 10.313, 22.711], [8.212, 3.77, 22.339], [4.827, 6.106, 17.169], [1.214, 7.551, 20.944], [1.212, 5.027, 20.752], [2.962, 5.063, 22.705], [4.525, 9.128, 14.457], [3.263, 3.825, 12.331], [2.964, 1.188, 21.235], [5.798, 9.471, 11.913], [8.215, 9.02, 22.338], [6.46, 2.62, 22.766], [6.462, 1.184, 21.241], [1.213, 3.771, 22.333], [8.211, 2.3, 20.952], [2.995, 0.851, 19.052], [2.964, 6.437, 21.235], [10.142, 2.316, 17.622], [4.722, 10.276, 20.753], [1.442, 3.442, 17.501], [2.964, 7.873, 22.761], [4.719, 5.028, 20.754], [4.714, 3.771, 22.336], [9.453, 4.239, 16.832], [2.89, 5.926, 18.924], [1.261, 10.036, 18.594], [8.214, 7.55, 20.949], [0.189, 10.075, 14.461], [1.063, 6.273, 16.903], [8.212, 5.024, 20.755], [9.346, 9.58, 15.862], [8.335, 4.956, 18.605], [2.932, 2.142, 17.022], [4.716, 7.552, 20.947], [9.961, 1.185, 21.238], [2.864, 8.722, 18.7], [9.982, 6.231, 19.169], [7.644, 9.139, 16.905], [2.375, 8.952, 16.184], [8.212, 10.275, 20.756], [4.659, 9.958, 18.662], [6.463, 5.061, 22.712], [9.907, 3.595, 19.154], [6.582, 6.232, 19.113], [6.364, 8.842, 18.923], [1.212, 10.276, 20.751], [2.889, 2.243, 13.506], [9.966, 7.873, 22.762], [3.043, 7.197, 17.086], [4.717, 9.021, 22.336], [1.211, 2.3, 20.944], [1.012, 5.039, 18.667], [10.39, 5.099, 14.454], [4.305, 0.498, 16.734], [8.248, 6.359, 17.094], [6.465, 6.435, 21.239], [4.714, 2.302, 20.946], [9.962, 6.436, 21.237], [6.464, 10.311, 22.714], [2.965, 10.314, 22.704], [8.714, 0.976, 16.88], [2.961, 2.623, 22.759], [6.414, 0.872, 18.969], [5.029, 4.792, 18.666], [4.172, 3.168, 18.06], [9.964, 2.623, 22.763], [4.693, 8.643, 16.924], [9.586, 1.055, 12.787], [2.211, 8.442, 13.401], [5.346, 5.321, 14.171], [3.498, 2.866, 15.241], [5.778, 4.524, 12.075], [6.334, 2.068, 16.962], [7.704, 7.88, 13.998], [7.885, 0.058, 10.024], [9.891, 5.929, 16.017], [6.747, 3.814, 18.262], [9.936, 0.868, 19.152], [9.334, 7.547, 15.059], [1.932, 5.718, 13.204], [7.82, 4.237, 11.541], [7.973, 9.599, 14.247]]}, "structure_after_r2SCAN": {"cell_angstrom": [10.5, 10.5, 28.0], "elements": "Si Si Si O O O O O Si O O O O O O O O O Si O Si O O O Si O O O O O Si O Si O O Si Si O Si Si Si O O O Si O O O Si O O Si O Si Si O O O O O O O O Si O O O Si Si O Si Si Hf O O Hf Hf O Hf O O O O O O Hf O Hf O Hf Hf O O Hf Hf O O O O Hf O O Hf O O O O Hf Hf Hf O Hf O O O O O Hf O O O O O Hf O Hf Hf O Hf O O O Hf O Hf O O O O O Hf O O O Na O Na O O Na Ti Na Ti O O O Na Na O", "tags": "101000110010010110110100101010110101100011110110011011010001100101011000122122212221121222221212122211121121112211112121112121221111222221211121111111111111111", "positions_angstrom": [[5.8, 7.748, 11.415], [5.356, 6.507, 5.853], [5.386, 1.877, 9.183], [4.18, 5.397, 5.692], [1.628, 4.806, 5.621], [1.114, 8.47, 7.787], [4.668, 2.924, 10.101], [7.19, 7.124, 11.956], [8.049, 5.33, 6.065], [6.78, 2.412, 8.518], [10.176, 8.743, 17.416], [6.089, 2.103, 6.001], [2.906, 4.525, 7.916], [4.39, 1.04, 12.356], [0.042, 10.028, 5.989], [0.153, 4.482, 11.873], [3.959, 5.283, 10.291], [6.75, 5.894, 5.26], [2.888, 5.599, 9.152], [1.17, 0.556, 16.854], [1.043, 8.726, 6.195], [5.575, 7.793, 9.783], [2.514, 9.02, 5.636], [9.442, 9.755, 8.321], [0.487, 1.713, 9.507], [4.476, 9.098, 7.539], [4.509, 7.152, 12.236], [7.927, 3.803, 6.574], [2.772, 0.072, 14.547], [8.487, 1.21, 6.77], [0.329, 4.589, 10.293], [1.924, 1.01, 9.881], [0.017, 8.71, 8.945], [0.848, 3.278, 9.582], [3.513, 2.834, 5.98], [3.803, 9.413, 15.569], [10.251, 3.587, 13.247], [0.571, 7.324, 5.535], [4.574, 1.642, 6.353], [4.758, 7.742, 8.373], [2.013, 10.173, 10.741], [3.547, 9.661, 10.678], [5.764, 0.59, 10.09], [8.825, 2.962, 13.122], [0.358, 5.767, 5.974], [9.78, 1.236, 10.404], [0.859, 9.119, 10.268], [5.62, 6.753, 7.436], [9.351, 6.058, 8.5], [6.571, 6.87, 14.86], [9.314, 4.958, 9.693], [4.083, 9.208, 5.959], [1.439, 5.723, 9.924], [3.737, 7.617, 13.584], [9.804, 0.37, 7.193], [9.593, 7.446, 9.288], [4.896, 7.964, 5.234], [0.142, 5.61, 7.594], [4.504, 1.344, 7.957], [0.934, 2.499, 13.497], [3.412, 6.432, 14.624], [0.369, 1.413, 7.897], [4.37, 0.25, 5.535], [4.464, 4.066, 11.269], [9.456, 5.36, 5.238], [1.693, 0.122, 12.287], [3.315, 7.041, 8.54], [1.696, 9.684, 13.668], [4.859, -0.05, 11.311], [8.207, 6.273, 7.386], [3.06, 4.377, 6.293], [7.349, 2.369, 6.982], [6.529, 7.08, 16.997], [9.977, 4.596, 22.389], [6.48, 7.403, 22.444], [8.058, 9.81, 18.293], [1.231, 8.554, 22.013], [9.979, 9.846, 22.39], [8.228, 3.303, 22.018], [4.838, 5.695, 16.814], [1.229, 7.084, 20.623], [1.227, 4.56, 20.431], [2.978, 4.596, 22.384], [4.547, 8.863, 14.222], [3.189, 3.659, 12.221], [2.979, 0.72, 20.914], [5.901, 9.33, 11.82], [8.231, 8.553, 22.017], [6.476, 2.153, 22.445], [6.478, 0.717, 20.92], [1.228, 3.304, 22.012], [8.226, 1.832, 20.631], [3.002, 0.401, 18.735], [2.98, 5.97, 20.914], [10.164, 1.902, 17.34], [4.737, 9.809, 20.432], [1.456, 3.019, 17.211], [2.98, 7.406, 22.44], [4.734, 4.56, 20.433], [4.729, 3.304, 22.015], [9.56, 3.915, 16.603], [2.926, 5.488, 18.613], [1.291, 9.592, 18.274], [8.23, 7.083, 20.628], [0.208, 9.793, 14.178], [1.122, 5.937, 16.656], [8.228, 4.557, 20.434], [9.376, 9.248, 15.586], [8.327, 4.519, 18.293], [2.953, 1.726, 16.771], [4.732, 7.084, 20.626], [9.977, 0.718, 20.917], [2.904, 8.272, 18.438], [9.983, 5.793, 18.843], [7.671, 8.741, 16.608], [2.392, 8.638, 15.974], [8.228, 9.808, 20.435], [4.705, 9.536, 18.378], [6.478, 4.594, 22.392], [9.898, 3.146, 18.875], [6.585, 5.792, 18.798], [6.401, 8.408, 18.636], [1.227, 9.809, 20.43], [2.892, 2.018, 13.325], [9.982, 7.405, 22.44], [3.061, 6.816, 16.825], [4.733, 8.554, 22.015], [1.227, 1.833, 20.623], [1.021, 4.614, 18.35], [10.465, 4.832, 14.297], [4.402, 0.137, 16.504], [8.242, 5.966, 16.794], [6.48, 5.967, 20.918], [4.73, 1.834, 20.625], [9.978, 5.969, 20.916], [6.479, 9.844, 22.393], [2.98, 9.846, 22.383], [8.738, 0.587, 16.564], [2.977, 2.156, 22.438], [6.446, 0.446, 18.666], [5.028, 4.384, 18.332], [4.139, 2.741, 17.87], [9.979, 2.155, 22.442], [4.714, 8.257, 16.642], [9.624, 0.858, 12.713], [2.251, 8.24, 13.148], [5.23, 4.925, 14.309], [3.548, 2.594, 15.051], [5.73, 4.381, 12.129], [6.375, 1.607, 16.595], [7.765, 7.542, 13.758], [7.957, 0.021, 10.052], [9.918, 5.638, 15.829], [6.738, 3.432, 17.804], [9.956, 0.423, 18.837], [9.378, 7.226, 14.8], [1.876, 5.521, 13.083], [7.784, 4.166, 11.532], [8.016, 9.267, 13.987]]}, "run_times": ["melt and quench of 2 cells with the learned potential PET-MAD, 64 runs (159 atoms): 2,550 to 6,234 s each on 4 vCPUs (AMD EPYC, Intel Xeon).", "r²SCAN relaxation, 128 runs (159 atoms): 99 to 938 s each on 16 vCPUs (AMD EPYC, Intel Xeon).", "HSE06 single point, 4 runs (159 atoms): 542 to 815 s each on 16 vCPUs (AMD EPYC, Intel Xeon)."]}